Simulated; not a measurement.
{"formula": "CaCd5Cl12", "space_group": "C2/m", "property": "relaxed structure and formation energy", "method": {"name": "r²SCAN+rVV10", "program": "dft", "known_error": "On layered crystals in our tests, it missed measured formation enthalpies by 0.08 eV per atom and volumes by 1.9% on average. Its competing phases and elements may have used any of our builds. Put on one zero, their energies agreed within 0.13 meV per atom in nine of ten, but about one magnetic run in fifty ended in another state."}, "notes": ["A learned potential took the relaxation's first steps, and DFT finished it. No distortion of lower symmetry was looked for, except any that an order of spins or orbitals brings, so the crystal may be unstable against one.", "The hull is built from a list of measured and predicted phases of these elements, in the same method. Most of those were relaxed by a learned potential and then loosely by DFT, which in a few left the potential's cell as it was.", "A label such as Cd1 counts that element's sites, in the structure's order.", "The formation energy is relative to fcc Ca, hcp Cd and Cl₂ molecules.", "Our list of phases has no other structure of this formula, so none was compared.", "The gap of a halide in r²SCAN+rVV10 is typically 25 to 35% too narrow, by our tests."], "caution": "Some of these results are doubtful; see the notes after them.", "structure": {"cell": {"a": 6.696, "b": 11.598, "c": 11.842, "beta": 100.87}, "sites": [["Ca", "2a", 0, 0, 0], ["Cd", "2d", 0, 0.5, 0.5], ["Cd", "4g", 0, 0.3333, 0], ["Cd", "4h", 0, 0.1667, 0.5], ["Cl", "4i", 0.1254, 0, 0.3774], ["Cl", "4i", 0.3023, 0, 0.8748], ["Cl", "8j", 0.1263, 0.3335, 0.3784], ["Cl", "8j", 0.2137, 0.172, 0.1252]], "relaxed_in": "r²SCAN+rVV10", "before_relaxation": {"source": "a calculated one from the Alexandria database", "space_group": "C2/m", "cell": {"a": 6.811, "b": 11.814, "c": 12.818, "beta": 90.09}, "sites": [["Ca", "2a", 0, 0, 0], ["Cd", "2d", 0, 0.5, 0.5], ["Cd", "4g", 0, 0.3334, 0], ["Cd", "4h", 0, 0.1667, 0.5], ["Cl", "4i", 0.1661, 0, 0.3885], ["Cl", "4i", 0.3428, 0, 0.886], ["Cl", "8j", 0.1666, 0.3334, 0.3889], ["Cl", "8j", 0.1716, 0.1714, 0.1138]]}}, "values": {"formation_energy_eV_per_atom": -1.648, "energy_above_hull_meV_per_atom": 11, "cohesive_energy_eV_per_atom": 3.02, "band_gap_eV": 4.29, "density_g_per_cm3": 3.78, "volume_Å3_per_atom": 25.09, "magnetic_order": "none", "dimensions_of_bonding": 2, "is_polar": false, "nearest_neighbours_Å": {"Cd–Cl": 2.64, "Ca–Cl": 2.73}, "neighbours": {"Ca": "6 Cl at 2.73 Å [CaCl₆ octahedron, angles 86 to 94°]", "Cd1, Cd2 and Cd3": "6 Cl at 2.64 to 2.65 Å [CdCl₆ octahedron, angles 86 to 94°]", "Cl1 and Cl3": "3 Cd at 2.64 to 2.65 Å", "Cl2 and Cl4": "2 Cd at 2.64 Å and 1 Ca at 2.73 Å"}, "shortest_distances_of_other_pairs_Å": {"Ca–Cd": 3.87, "Cd–Cd": 3.87}, "lowest_mixture_of_other_formulas": [{"formula": "CdCl2", "space_group": "R-3m", "share_of_atoms": 0.833, "formation_energy_eV_per_atom": -1.429, "structure_is_from": "the Materials Project"}, {"formula": "CaCl2", "space_group": "Pbca", "share_of_atoms": 0.167, "formation_energy_eV_per_atom": -2.808, "structure_is_by_analogy": true}], "energy_above_that_mixture_meV_per_atom": 11}, "notes_on_the_results": {"notes": ["Through its 6 Cl, Ca shares edges with 6 Cd. Through their 6 Cl, Cd1 and Cd3 each share edges with 6 Cd. Through its 6 Cl, Cd2 shares edges with 3 Ca and 3 Cd.", "The strongest bonds, judged by their lengths, form layers, and the shortest contact between those is Cl–Cl at 3.67 Å.", "The CaCl₂ in the mixture lies 10 meV per atom below a measured form, which is in space group Pnnm (COD 1011280).", "No moments survive from a start with parallel spins.", "Whether the band gap is direct is left open, since the calculated cell is nearly 3 copies of a smaller one, whose bands it folds together."]}, "run_times": {"relaxation_and_ground_state": ["The learned potential PET-MAD, first guess at the structure, which DFT may not use (18 atoms): 15 s on 4 vCPUs (AMD EPYC).", "r²SCAN+rVV10 single point (18 atoms, 24 k-points, spin-polarised): 8 s on 16 vCPUs (Intel Xeon).", "r²SCAN+rVV10 relaxation, 3 runs (18 atoms): from 11 s (24 k-points, 2 steps) to 20 s (24 k-points, 8 steps) on 16 vCPUs (Intel Xeon), summing to 46 s.", "r²SCAN+rVV10 single point with band energies, 2 runs (18 atoms, 24 k-points): 17 s (bands at 46 k-points) and 24 s (bands at 76 k-points) on 16 vCPUs (Intel Xeon).", "Together these used 26 vCPU-minutes."]}}